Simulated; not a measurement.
{"formula": "YBi2IrO8", "space_group": "Cmmm", "property": "orbital make-up of the electronic states", "method": {"name": "r²SCAN, with Löwdin's projections of the states", "program": "our DFT code", "known_error": "In our tests on 61 crystals, our DFT code and VASP agreed within 0.05 eV on a centre and 1 point on a share nine times in ten, but another choice of orbitals often changes a share by 10 to 60% of itself, and typically moves a centre by 0.1 eV, or by 0.3 for an early metal's d and 0.7 for a metal's p."}, "notes": ["Our DFT code projects the states on free atoms' orbitals, made orthogonal by Löwdin's method, and our own script averages over energy, so counts and shares are approximate.", "A shell's centre is the mean energy of the middle 80% of its filled states, over all its element's atoms, and its marks are the means around their 10% and 90% points. Its count includes its share of the bonds, so a formally empty shell has one too.", "What a shell has below the lowest energy that is counted, as in the 2s bands of N, O and F, is left out, so its count can be short.", "Energies are from the Fermi level, and states are counted down to −12 eV, or −17 for Bi 6s. A shell may have gaps between its marks, so its centre is a mean and needn't be a level. Weight in a distant band can pull a mark far out, and the centre too.", "Densities of states are of both spins, and are converged to about 5%, except beside narrow peaks and in dips. Those at the Fermi level are averaged over about 0.1 eV, so beside a steep edge they take in its tail.", "The rest of the states lies in shells that aren't named, such as most elements' outer s, or in no orbital, as between the atoms. Most metals' empty p shells aren't projected on, so their neighbours' counts and shares take in part of that weight.", "The d shell of Y is wide enough to take in part of the neighbours' states, so its weight in the filled states and at the Fermi level can be too high.", "These states are calculated without spin–orbit coupling, which would split Bi 6p and Ir 5d.", "The remaining notes are on the crystal's structure and ground state.", "Without a U, r²SCAN can turn an insulating oxide or halide with moments into a metal.", "The magnetic orders were compared without spin–orbit coupling, which is strong on Ir, and can change which is lowest.", "r²SCAN can give a metal moments that are too large, or that the real one lacks, and can choose the wrong order."], "values": {"filled_shells": {"Y 4d": {"electrons_per_atom": 1.1, "centre_eV": -3.84, "lower_mark_eV": -6.5, "upper_mark_eV": -1.9}, "Bi 6s": {"electrons_per_atom": 1.5, "centre_eV": -8.95, "lower_mark_eV": -10.9, "upper_mark_eV": -1.1}, "Bi 6p": {"electrons_per_atom": 1.2, "centre_eV": -4.96, "lower_mark_eV": -7.0, "upper_mark_eV": -2.5}, "Ir 5d": {"electrons_per_atom": 6.2, "centre_eV": -4.65, "lower_mark_eV": -7.0, "upper_mark_eV": -0.6}, "O 2p": {"electrons_per_atom": 4.9, "centre_eV": -3.53, "lower_mark_eV": -6.6, "upper_mark_eV": -1.5}}, "states_at_the_fermi_level_per_eV_per_atom": 0.21, "mean_states_per_eV_per_atom_in_ranges_from_the_fermi_level": {"−1.5 to 0 eV": 0.32, "−0.3 to 0 eV": 0.17, "0 to 0.3 eV": 0.24, "0 to 1.5 eV": 0.22}, "shares_at_the_fermi_level_percent": {"O 2p": 58, "Bi 6s": 17, "Ir 5d": 17, "Bi 6p": 2, "Y 4d": 1, "the rest": 5}, "states_at_the_fermi_level_per_eV_per_atom_of_its_element": {"Y 4d": 0.034, "Bi 6s": 0.21, "Bi 6p": 0.021, "Ir 5d": 0.42, "O 2p": 0.18}}, "structure": {"cell": {"a": 7.023, "b": 7.095, "c": 6.79}, "sites": [["Y", "2a", 0, 0, 0], ["Bi", "4l", 0, 0.5, 0.2549], ["Ir", "2d", 0, 0, 0.5], ["O", "4i", 0, 0.3151, 0], ["O", "4j", 0, 0.2676, 0.5], ["O", "8o", 0.1832, 0, 0.2772]], "relaxed_in": "r²SCAN", "starting_structure": "a calculated one from the Alexandria database"}, "ground_state": {"method": "r²SCAN", "program": "our DFT code", "energy_above_hull_meV_per_atom": 100, "magnetic_order": "antiferromagnetic"}, "notes_on_the_results": {"notes": ["Within 1.5 eV of the Fermi level the density of states, per eV and atom and averaged over about 0.1 eV, is highest (0.63) at −0.60 eV. It stays above half of that from −0.72 to −0.33 eV. Within 1.5 eV of the Fermi level it is lowest (0.000) at the upper end of that range.", "The remaining notes are on the crystal's structure and ground state.", "The crystal's relaxation began in space group P2/m with 12 atoms in the primitive cell, and ended within 0.03 Å of the higher symmetry of space group Cmmm.", "Spin–orbit coupling takes the ground state's density of states at the Fermi level from 0.21 to 0.26 per eV per atom."]}, "run_times": {"this_property": ["Our DFT code, r²SCAN single point with density of states (24 atoms, 6×6×6 k-mesh, 11×11×11 k-mesh for the density of states, spin-polarised): 2.2 min on 16 vCPUs (AMD EPYC)."]}}